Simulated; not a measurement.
{"formula": "Sr5Sn2As6", "space_group": "Pbam", "property": "lattice thermal conductivity", "of": {"temperature_K": 300}, "method": {"name": "the phonons' Boltzmann equation with three-phonon, four-phonon and isotope scattering, and wave-like tunnelling between branches, on forces from r²SCAN+rVV10", "program": "The DFT code, phono3py 4.13 and FourPhonon 1.3, with our own scripts for the force constants", "known_error": "In our test of r²SCAN near 300 K on 44 crystals that are bonded in three dimensions, it lay typically 13% above single crystals' measured values and 50% above polycrystals', and one in ten was off by a factor of 2."}, "notes": ["The conductivity is a mean over directions, for the perfect lattice as it is at 0 K, whether or not that survives to this temperature.", "The force constants were fitted to the forces in 54 randomly displaced supercells, with Born charges found by perturbation theory with r²SCAN.", "The strongest bonds set the cubic forces' share, which says little of a loosely held atom.", "The carriers' medians are weighted by the heat that each mode carries, and that of the free path needn't be the product of the other two. These medians follow whichever modes still carry the heat, so more scattering can raise them.", "The carriers' speed along a direction is only its part that way, and the figures that name no direction are of the mean.", "Branches are counted from the lowest at each wavevector.", "The phonons' mesh has 195 wavevectors, and a listed mode's share of the heat is that of all its equivalent wavevectors together. The modes nearest Γ also stand for the longer waves that the mesh misses, so their shares, and those of the lowest frequencies, depend on the mesh.", "Tunnelling between branches is in the conductivity, and is left out of the shares of the heat and of the medians.", "An element's sites are numbered in the order in which the structure lists them.", "Wavevectors q are in the reciprocal axes of the conventional cell.", "The values leave out spin–orbit coupling."], "caution": "The crystal's structure or ground state is in some doubt; see the notes after the results.", "values": {"conductivity_W_per_m_K": 1.9, "conductivity_by_axis_W_per_m_K": {"a": 1.4, "b": 1.3, "c": 2.9}, "isotopically_pure_conductivity_W_per_m_K": 1.9, "conductivity_in_100_nm_grains_W_per_m_K": 1.4, "conductivity_by_axis_within_one_100_nm_grain_W_per_m_K": {"a": 0.96, "b": 0.96, "c": 2.3}, "frequency_below_which_heat_is_carried_in_100_nm_grains_cm-1": {"50%": 50, "90%": 112}, "percent_of_heat_by_the_lowest_three_branches_in_100_nm_grains": 43, "lattice_thermal_diffusivity_mm2_per_s": 1.3, "isochoric_heat_capacity_MJ_per_m3_K": 1.39, "heat_carriers": {"median_free_path_nm": 23, "median_speed_km_per_s": 2.1, "median_lifetime_ps": 11, "percent_of_heat_capacity_that_carries_half_the_heat": 1.0}, "heat_carriers_along_the_best_direction": {"median_speed_km_per_s": 1.4, "median_lifetime_ps": 7.4, "percent_of_heat_capacity_that_carries_half_the_heat": 1.8}, "heat_carriers_along_the_worst_direction": {"median_speed_km_per_s": 1.7, "median_lifetime_ps": 13, "percent_of_heat_capacity_that_carries_half_the_heat": 0.27}, "frequency_below_which_heat_is_carried_cm-1": {"50%": 40, "90%": 100}, "percent_of_heat_by_frequency_cm-1": {"0 to 20": 10, "20 to 40": 40, "40 to 60": 21, "60 to 80": 11, "80 to 100": 8, "100 to 120": 4, "120 to 140": 2, "over 140": 4}, "percent_of_heat_by_branch": {"1": 14, "2": 24, "3": 15, "4": 6, "5": 7, "6": 2, "7 to 78": 31}, "modes_that_carry_the_most_heat": [{"branch": 3, "at": "q = (0, 0, 1/13)", "equivalent_wavevectors": 2, "frequency_cm-1": 26, "speed_km_per_s": 4.2, "lifetime_ps": 54, "percent_of_heat": 5.2}, {"branch": 2, "at": "q = (1/5, 0, 0)", "equivalent_wavevectors": 2, "frequency_cm-1": 14, "speed_km_per_s": 2.6, "lifetime_ps": 120, "percent_of_heat": 3.8}, {"branch": 2, "at": "q = (1/5, 1/3, 1/13)", "equivalent_wavevectors": 8, "frequency_cm-1": 28, "speed_km_per_s": 2.4, "lifetime_ps": 28, "percent_of_heat": 3.1}, {"branch": 2, "at": "q = (0, 1/3, 0)", "equivalent_wavevectors": 2, "frequency_cm-1": 20, "speed_km_per_s": 2.5, "lifetime_ps": 52, "percent_of_heat": 2.6}, {"branch": 5, "at": "q = (1/5, 1/3, 0)", "equivalent_wavevectors": 4, "frequency_cm-1": 39, "speed_km_per_s": 3.5, "lifetime_ps": 15, "percent_of_heat": 2.1}, {"branch": 3, "at": "q = (1/5, 0, 1/13)", "equivalent_wavevectors": 4, "frequency_cm-1": 31, "speed_km_per_s": 3.7, "lifetime_ps": 16, "percent_of_heat": 2.1}, {"branch": 1, "at": "q = (1/5, 0, 1/13)", "equivalent_wavevectors": 4, "frequency_cm-1": 20, "speed_km_per_s": 2.4, "lifetime_ps": 35, "percent_of_heat": 1.9}, {"branch": 2, "at": "q = (1/5, 0, 1/13)", "equivalent_wavevectors": 4, "frequency_cm-1": 20, "speed_km_per_s": 2.5, "lifetime_ps": 32, "percent_of_heat": 1.9}], "heat_capacity_weighted_anharmonic_linewidth_percent_of_frequency": 1.5, "cubic_forces_at_classical_thermal_displacements_percent_of_harmonic": 20, "four_phonon_percent_of_heat_carrying_phonons_scattering": 5, "tunnelling_percent_of_conductivity": 9}, "structure": {"cell": {"a": 12.466, "b": 14.123, "c": 4.248}, "sites": [["Sr", "2a", 0, 0, 0], ["Sr", "4g", 0.1213, 0.2417, 0], ["Sr", "4g", 0.1293, 0.5681, 0], ["Sn", "4h", 0.2143, 0.8955, 0.5], ["As", "4g", 0.1315, 0.8039, 0], ["As", "4h", 0.0768, 0.397, 0.5], ["As", "4h", 0.1702, 0.0774, 0.5]], "relaxed_in": "r²SCAN+rVV10", "starting_structure": "a measured one from the Crystallography Open Database"}, "ground_state": {"method": "r²SCAN+rVV10", "program": "dft", "energy_above_hull_meV_per_atom": 0, "magnetic_order": "none"}, "notes_on_the_results": {"notes": ["The conductivity would be 6% higher without four-phonon scattering, and 2% lower in the relaxation-time approximation.", "Our own correction for the longest sound waves, which phono3py's mesh samples poorly, gives 13% of the conductivity.", "The grains' walls are taken to scatter every phonon. The conductivity in grains includes 0.16 W/(m K) of tunnelling, which was calculated again with the walls' scattering added to the modes' widths. The values by axis within one grain include tunnelling.", "Tunnelling isn't calculated again for the mean values without four-phonon scattering and with one isotope of each element, but is held at 0.16 W/(m K).", "By the fitted force constants, the lowest optical mode at Γ is 40 cm⁻¹, moving the atoms mostly along c, with 36% of its kinetic energy on As (19% on As1 and 11% on As2), 34% on Sr (19% on Sr2 and 15% on Sr3) and 30% on Sn; and the lowest mode of the waves that double the cell, at q = (0, 1/2, 0), is 26 cm⁻¹, moving the atoms mostly along c, with 39% of its kinetic energy on Sr (16% on Sr3 and 15% on Sr2), 38% on As (14% on As1 and 13% on As2) and 23% on Sn. Under 40 cm⁻¹ the fit can be off by tens of cm⁻¹, and can hide a weak instability. A mode can be low because its atoms are heavy, so these shares needn't show which atom is held most loosely.", "A separate calculation of its harmonic spectrum, by frozen waves, found no imaginary mode at its own wavevectors.", "The remaining notes are on the crystal's structure and ground state.", "In r²SCAN+rVV10, a gap as narrow as this crystal's is often half the real one, or less."]}, "run_times": {"this_property": ["Drawing of randomly displaced supercells: 1 s on 4 vCPUs (AMD EPYC).", "r²SCAN+rVV10 single point, 58 runs: from 30 s (78 atoms, 2×2×2 k-mesh) to 3.2 min (130 atoms, 18 k-points) on 16 vCPUs, summing to 84 min.", "r²SCAN DFPT permittivity and Born charges with their ground state (26 atoms, 81 k-points, further k-points of its own for the field's response): 5.6 min on 16 vCPUs (Intel Xeon).", "phono3py and FourPhonon, phonon Boltzmann transport with three-phonon scattering and randomly sampled four-phonon processes, after a fit of force constants to given forces (26 atoms, 195 three-phonon q-points): 6.5 min on 16 vCPUs (AMD EPYC).", "Together these used 26 vCPU-hours."]}}